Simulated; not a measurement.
{"formula": "Rb3NI", "space_group": "P-1", "property": "magnetic ground state among collinear orders", "method": {"name": "r²SCAN+rVV10", "program": "dft", "known_error": "On metals with no moment on V to Ni or in an f shell in our tests, it told rightly whether a magnet has a net moment or is an antiferromagnet in 4 of 7, gave moments to 7 of 18 that have no magnetic order, and made weak magnets' moments several times too large. Its competing phases and elements may have used any of our builds. Put on one zero, their energies agreed within 0.13 meV per atom in nine of ten, but about one magnetic run in fifty ended in another state."}, "notes": ["The moments are spins alone, and a site's is that within a sphere whose radius is about 0.4 of its atom's shortest bond.", "The values with spin–orbit coupling rest on a further run, with no atom moved and the spins started along c. All the others leave it out.", "The polarisation is averaged over about 0.1 eV.", "r²SCAN+rVV10 can give a metal moments that are too large, or that the real one lacks, and can choose the wrong order."], "caution": "Some of these results are doubtful; see the notes after them.", "values": {"magnetic_order": "ferromagnetic", "kind_of_order_is_decided_in_this_method": false, "net_moment_μB_per_formula_unit": 0.64, "magnetisation_T": 0.028, "site_moments_μB": {"N": 0.2}, "spin_polarisation_at_fermi_level_percent": 46, "with_spin_orbit": {"sizes_of_spin_moments_μB": {"N": 0.19}, "net_spin_moment_μB_per_formula_unit": 0.58}, "without_it_on_the_same_k_points": {"sizes_of_spin_moments_μB": {"N": 0.2}, "net_spin_moment_μB_per_formula_unit": 0.58}, "list_of_orders": [{"order": "parallel spins", "energy_meV_per_magnetic_atom": 0}, {"order": "spins opposed in all of the N–N pairs at 3.93 Å, all at 9.69 Å and none at 11.15 Å", "energy_meV_per_magnetic_atom": 0.6}, {"order": "spins opposed in all of the N–N pairs at 3.93 Å, all at 9.69 Å and all at 11.15 Å", "energy_meV_per_magnetic_atom": 2.2}, {"order": "spins opposed in none of the N–N pairs at 3.93 Å, all at 9.69 Å and all at 11.15 Å", "energy_meV_per_magnetic_atom": 3.9}]}, "structure": {"cell": {"a": 4.738, "b": 10.491, "c": 11.38, "alpha": 105.73, "beta": 100.6, "gamma": 93.36}, "sites": [["Rb", "2i", 0.0243, 0.2817, -0.0035], ["Rb", "2i", 0.3055, 0.8997, 0.6724], ["Rb", "2i", 0.3915, 0.4336, 0.7171], ["N", "2i", 0.41, 0.5381, 0.0018], ["I", "2i", 0.1651, 0.8387, 0.3368]], "relaxed_in": "r²SCAN+rVV10", "starting_structure": "a calculated one from the Alexandria database"}, "ground_state": {"method": "r²SCAN+rVV10", "program": "dft", "energy_above_hull_meV_per_atom": 61}, "notes_on_the_results": {"notes": ["By their coarse meshes of k-points, the list's energies can be several meV off.", "The crystal's relaxation moved far from the starting structure.", "The magnetic order is undecided, since the lowest states are too close to rank with confidence. One of them has opposed spins and no net moment, and the values are for another.", "This is the lowest state found from nine collinear starts. The list's distances and energies, per N, are from rougher runs with fewer k-points, on the structure relaxed from parallel spins. With the two compared states relaxed and with the full k-points, the best other state lies 1.6 meV per N higher. The list leaves out further states, from +4.4 up."]}}